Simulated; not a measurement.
{"formula": "Na2BO2(OH)", "space_group": "Pnma", "property": "phonon spectrum", "method": {"name": "harmonic phonons by finite displacements in r²SCAN", "program": "The DFT code for the forces and phonopy 4.13 for the interpolation, with our own scripts for the force constants and sums", "known_error": "In our tests of r²SCAN on insulators without moments, the highest optical frequency at Γ, without any longitudinal shift, was typically 1.3% from the measured one (91 crystals) and the entropy at 298 K 1.2% (62), with nine in ten within about 6 and 4%, but one soft polar mode was 30% too low."}, "notes": ["The force constants are from frozen waves at 8 distinct wavevectors, on a superlattice that is at least 6 Å across.", "The LO–TO splitting is from Born charges and ε∞ found by perturbation theory with r²SCAN.", "The optical frequencies at Γ are without the shift of the longitudinal modes.", "The sums over the modes are given whether or not the crystal survives to each temperature, and leave out anharmonicity and thermal expansion.", "An instability between the calculated wavevectors could be missed, as could a weak one to a uniform strain.", "The Debye temperature is that of a Debye spectrum with the same mean frequency, and can lie far from the usual one, which rests on the sound waves.", "The dispersion's lines are in the reciprocal axes of the conventional cell, and run from Γ up to the wave that doubles the primitive cell. A point with * is interpolated, which is least sure for the lowest branches, and can make a real mode imaginary. At ζ = 0 the longitudinal modes have their shift for that direction. On a superlattice under 10 Å across, a low mode with * can be off by half or more, as one was in our test of HfVGe.", "Wavevectors q are in the reciprocal axes of the conventional cell.", "The remaining notes are on the crystal's structure and ground state.", "The gap in r²SCAN is typically 20 to 30% too narrow, by our tests."], "caution": "Some of these results are doubtful; see the notes after them.", "structure": {"cell": {"a": 8.583, "b": 3.459, "c": 9.826}, "sites": [["Na", "4c", 0.0704, 0.25, 0.1038], ["Na", "4c", 0.1732, 0.25, 0.4457], ["H", "4c", 0.4018, 0.25, 0.7713], ["B", "4c", 0.1366, 0.25, 0.7403], ["O", "4c", 0.1286, 0.25, 0.8782], ["O", "4c", 0.2698, 0.25, 0.6664], ["O", "4c", 0.4943, 0.25, 0.8373]], "relaxed_in": "r²SCAN", "starting_structure": "a measured one from the Crystallography Open Database"}, "values": {"has_imaginary_modes": null, "highest_frequency_cm-1": 2697, "optical_frequencies_at_gamma_cm-1": [19, 72, 82, 84, 87, 92, 105, 111, 112, 122, 135, 136, 137, 151, 153, 156, 162, 164, 165, 166, 167, 178, 181, 183, 191, 202, 210, 219, 221, 227, 233, 238, 252, 256, 259, 259, 264, 269, 274, 277, 278, 283, 288, 379, 385, 554, 557, 557, 558, 590, 593, 601, 611, 717, 717, 719, 719, 879, 882, 891, 892, 1154, 1174, 1198, 1199, 1212, 1212, 1232, 1248, 1329, 1344, 1364, 1387, 1461, 1463, 1533, 1587, 2536, 2542, 2663, 2692], "highest_longitudinal_frequency_at_gamma_cm-1": 2697, "frequencies_at_zone_boundary_cm-1": {"q = (0, 0, 1/2)": [11, 11, 50, 50, 82, 82, 91, 91, 108, 108, 110, 110, 133, 133, 133, 133, 146, 146, 153, 153, 164, 164, 166, 166, 170, 170, 183, 183, 196, 196, 225, 225, 232, 232, 247, 247, 261, 261, 267, 267, 272, 272, 288, 288, 315, 315, 385, 385, 552, 552, 561, 561, 592, 592, 606, 606, 717, 717, 719, 719, 881, 881, 891, 891, 1163, 1163, 1198, 1198, 1212, 1212, 1254, 1254, 1339, 1339, 1381, 1381, 1462, 1462, 1579, 1579, 2538, 2538, 2695, 2695], "q = (1/2, 0, 1/2)": [38, 38, 59, 59, 93, 93, 99, 99, 112, 112, 115, 115, 140, 140, 142, 142, 149, 149, 151, 151, 161, 161, 161, 161, 177, 177, 178, 178, 209, 209, 211, 211, 239, 239, 256, 256, 262, 262, 265, 265, 272, 272, 281, 281, 300, 300, 345, 345, 559, 559, 566, 566, 609, 609, 610, 610, 718, 718, 718, 718, 886, 886, 887, 887, 1205, 1205, 1205, 1205, 1216, 1216, 1237, 1237, 1340, 1340, 1372, 1372, 1509, 1509, 1541, 1541, 2608, 2608, 2666, 2666], "q = (1/2, 0, 0)": [39, 39, 59, 59, 69, 69, 92, 92, 111, 111, 125, 125, 131, 131, 140, 140, 152, 152, 159, 159, 163, 163, 169, 169, 171, 171, 188, 188, 210, 210, 219, 219, 238, 238, 251, 251, 258, 258, 262, 262, 272, 272, 286, 286, 303, 303, 339, 339, 561, 561, 564, 564, 602, 602, 620, 620, 718, 718, 718, 718, 885, 885, 888, 888, 1205, 1205, 1205, 1205, 1223, 1223, 1239, 1239, 1335, 1335, 1376, 1376, 1502, 1502, 1546, 1546, 2612, 2612, 2677, 2677], "q = (0, 1/2, 0)": [94, 94, 114, 114, 120, 120, 132, 132, 140, 140, 149, 149, 157, 157, 178, 178, 182, 182, 191, 191, 196, 196, 209, 209, 217, 217, 219, 219, 227, 227, 234, 234, 235, 235, 256, 256, 262, 262, 273, 273, 274, 274, 293, 293, 301, 301, 352, 352, 549, 549, 553, 553, 585, 585, 594, 594, 753, 753, 755, 755, 870, 870, 884, 884, 1146, 1146, 1195, 1195, 1229, 1229, 1242, 1242, 1310, 1310, 1350, 1350, 1453, 1453, 1518, 1518, 2517, 2517, 2601, 2601], "q = (0, 1/2, 1/2)": [95, 95, 114, 114, 122, 122, 132, 132, 142, 142, 154, 154, 157, 157, 176, 176, 180, 180, 195, 195, 200, 200, 205, 205, 207, 207, 221, 221, 222, 222, 228, 228, 243, 243, 261, 261, 264, 264, 267, 267, 272, 272, 291, 291, 308, 308, 352, 352, 549, 549, 553, 553, 585, 585, 594, 594, 753, 753, 755, 755, 870, 870, 884, 884, 1146, 1146, 1196, 1196, 1229, 1229, 1242, 1242, 1310, 1310, 1350, 1350, 1453, 1453, 1518, 1518, 2517, 2517, 2600, 2600], "q = (1/2, 1/2, 0)": [109, 109, 109, 109, 126, 126, 126, 126, 155, 155, 155, 155, 181, 181, 181, 181, 187, 187, 187, 187, 204, 204, 204, 204, 213, 213, 213, 213, 226, 226, 226, 226, 247, 247, 247, 247, 262, 262, 262, 262, 292, 292, 292, 292, 306, 306, 306, 306, 556, 556, 556, 556, 594, 594, 594, 594, 754, 754, 754, 754, 878, 878, 878, 878, 1177, 1177, 1177, 1177, 1235, 1235, 1235, 1235, 1324, 1324, 1324, 1324, 1491, 1491, 1491, 1491, 2563, 2563, 2563, 2563], "q = (1/2, 1/2, 1/2)": [111, 111, 111, 111, 123, 123, 123, 123, 157, 157, 157, 157, 180, 180, 180, 180, 192, 192, 192, 192, 202, 202, 202, 202, 210, 210, 210, 210, 223, 223, 223, 223, 248, 248, 248, 248, 266, 266, 266, 266, 289, 289, 289, 289, 308, 308, 308, 308, 556, 556, 556, 556, 594, 594, 594, 594, 754, 754, 754, 754, 878, 878, 878, 878, 1177, 1177, 1177, 1177, 1235, 1235, 1235, 1235, 1324, 1324, 1324, 1324, 1490, 1490, 1490, 1490, 2563, 2563, 2563, 2563]}, "dispersion_cm-1": {"(ζ, 0, 0)": {"ζ = 0": [0, 0, 0, 19, 72, 81, 84, 87, 92, 105, 111, 112, 135, 136, 137, 141, 151, 153, 156, 162, 164, 165, 165, 167, 181, 183, 184, 191, 202, 210, 219, 221, 227, 238, 252, 253, 256, 259, 264, 269, 274, 277, 278, 279, 283, 292, 379, 385, 554, 557, 558, 563, 590, 593, 601, 647, 717, 717, 719, 719, 879, 882, 891, 895, 1174, 1198, 1199, 1212, 1212, 1232, 1242, 1248, 1329, 1344, 1364, 1430, 1461, 1477, 1533, 1587, 2542, 2663, 2664, 2692], "ζ = 1/4*": [22, 29, 31, 70, 72, 73, 90, 93, 100, 109, 112, 116, 129, 135, 139, 144, 149, 152, 154, 160, 161, 162, 164, 165, 174, 184, 186, 198, 203, 203, 221, 225, 238, 240, 252, 252, 256, 260, 262, 263, 270, 270, 274, 285, 287, 305, 353, 373, 559, 560, 561, 564, 594, 600, 604, 640, 717, 717, 719, 719, 881, 883, 889, 893, 1192, 1200, 1201, 1210, 1210, 1233, 1241, 1244, 1329, 1352, 1354, 1407, 1474, 1506, 1524, 1576, 2564, 2650, 2668, 2686], "ζ = 1/2": [39, 39, 59, 59, 69, 69, 92, 92, 111, 111, 125, 125, 131, 131, 140, 140, 152, 152, 159, 159, 163, 163, 169, 169, 171, 171, 188, 188, 210, 210, 219, 219, 238, 238, 251, 251, 258, 258, 262, 262, 272, 272, 286, 286, 303, 303, 339, 339, 561, 561, 564, 564, 602, 602, 620, 620, 718, 718, 718, 718, 885, 885, 888, 888, 1205, 1205, 1205, 1205, 1223, 1223, 1239, 1239, 1335, 1335, 1376, 1376, 1502, 1502, 1546, 1546, 2612, 2612, 2677, 2677]}, "(0, ζ, 0)": {"ζ = 0": [0, 0, 0, 19, 72, 81, 86, 87, 92, 105, 111, 112, 122, 135, 136, 137, 153, 153, 156, 162, 165, 165, 167, 178, 181, 183, 191, 197, 202, 210, 219, 221, 227, 233, 238, 252, 256, 259, 259, 269, 274, 277, 278, 283, 288, 331, 379, 385, 554, 557, 557, 558, 590, 593, 601, 611, 717, 719, 719, 740, 879, 882, 891, 892, 1154, 1174, 1198, 1199, 1212, 1223, 1232, 1248, 1329, 1344, 1364, 1387, 1461, 1463, 1533, 1587, 2536, 2542, 2663, 2692], "ζ = 1/4*": [52, 63, 77, 109, 113, 116, 120, 126, 139, 142, 142, 145, 146, 151, 152, 161, 163, 170, 174, 175, 179, 186, 189, 199, 201, 206, 209, 213, 215, 216, 220, 222, 226, 234, 234, 240, 247, 248, 260, 265, 267, 275, 285, 288, 300, 331, 363, 368, 551, 553, 555, 555, 587, 588, 598, 600, 736, 738, 738, 748, 874, 876, 886, 888, 1147, 1162, 1207, 1211, 1220, 1222, 1228, 1233, 1316, 1328, 1354, 1371, 1456, 1457, 1522, 1550, 2526, 2529, 2624, 2643], "ζ = 1/2": [94, 94, 114, 114, 120, 120, 132, 132, 140, 140, 149, 149, 157, 157, 178, 178, 182, 182, 191, 191, 196, 196, 209, 209, 217, 217, 219, 219, 227, 227, 234, 234, 235, 235, 256, 256, 262, 262, 273, 273, 274, 274, 293, 293, 301, 301, 352, 352, 549, 549, 553, 553, 585, 585, 594, 594, 753, 753, 755, 755, 870, 870, 884, 884, 1146, 1146, 1195, 1195, 1229, 1229, 1242, 1242, 1310, 1310, 1350, 1350, 1453, 1453, 1518, 1518, 2517, 2517, 2601, 2601]}, "(0, 0, ζ)": {"ζ = 0": [0, 0, 0, 19, 72, 81, 84, 87, 92, 105, 111, 115, 122, 135, 136, 137, 151, 153, 156, 162, 164, 165, 165, 167, 178, 181, 183, 191, 202, 210, 219, 223, 227, 233, 238, 256, 259, 259, 264, 269, 274, 276, 277, 283, 288, 332, 379, 395, 554, 557, 557, 558, 591, 593, 601, 611, 717, 717, 719, 719, 880, 882, 891, 892, 1154, 1174, 1198, 1199, 1212, 1212, 1248, 1264, 1338, 1344, 1364, 1387, 1461, 1463, 1571, 1587, 2536, 2542, 2692, 2697], "ζ = 1/4*": [5, 17, 27, 55, 74, 82, 83, 89, 92, 106, 110, 116, 119, 133, 134, 141, 150, 153, 154, 163, 164, 165, 166, 166, 171, 180, 184, 189, 192, 200, 218, 227, 231, 231, 241, 254, 260, 263, 266, 269, 270, 274, 284, 287, 295, 328, 380, 392, 553, 554, 559, 560, 591, 593, 603, 610, 717, 717, 719, 719, 880, 881, 891, 892, 1156, 1171, 1198, 1199, 1212, 1212, 1250, 1260, 1337, 1342, 1370, 1386, 1461, 1462, 1573, 1585, 2537, 2541, 2693, 2696], "ζ = 1/2": [11, 11, 50, 50, 82, 82, 91, 91, 108, 108, 110, 110, 133, 133, 133, 133, 146, 146, 153, 153, 164, 164, 166, 166, 170, 170, 183, 183, 196, 196, 225, 225, 232, 232, 247, 247, 261, 261, 267, 267, 272, 272, 288, 288, 315, 315, 385, 385, 552, 552, 561, 561, 592, 592, 606, 606, 717, 717, 719, 719, 881, 881, 891, 891, 1163, 1163, 1198, 1198, 1212, 1212, 1254, 1254, 1339, 1339, 1381, 1381, 1462, 1462, 1579, 1579, 2538, 2538, 2695, 2695]}}, "density_of_states": {"bin_width_cm-1": 200, "percent_of_modes": [30, 27, 8, 6, 5, 3, 11, 5, 0, 0, 0, 0, 3, 2]}, "mean_frequency_cm-1": 619, "mean_frequency_by_element_cm-1": {"Na": 193, "H": 1665, "B": 896, "O": 461}, "debye_temperature_of_the_mean_frequency_K": 1187, "widest_gap_cm-1": 930, "branch_groups": [{"branches": 48, "range_cm-1": [0, 395], "kinetic_energy_percent": {"Na": 50, "O": 45}}, {"branches": 4, "range_cm-1": [549, 566], "kinetic_energy_percent": {"O": 87}}, {"branches": 4, "range_cm-1": [585, 647], "kinetic_energy_percent": {"O": 91}}, {"branches": 4, "range_cm-1": [717, 755], "kinetic_energy_percent": {"B": 80, "O": 20}}, {"branches": 4, "range_cm-1": [870, 895], "kinetic_energy_percent": {"O": 90}}, {"branches": 8, "range_cm-1": [1144, 1264], "kinetic_energy_percent": {"H": 49, "B": 32, "O": 18}}, {"branches": 4, "range_cm-1": [1309, 1430], "kinetic_energy_percent": {"B": 47, "H": 31, "O": 22}}, {"branches": 4, "range_cm-1": [1453, 1587], "kinetic_energy_percent": {"H": 62, "B": 27, "O": 11}}, {"branches": 4, "range_cm-1": [2517, 2697], "kinetic_energy_percent": {"H": 92}}], "zero_point_energy_meV_per_atom": 115.1, "vibrational_free_energy_meV_per_atom": {"50 K": 115, "100 K": 113, "200 K": 105, "298 K": 90, "600 K": 14, "1000 K": -134}, "vibrational_entropy_J_per_K_mol_atoms": {"50 K": 1.1, "100 K": 4.6, "200 K": 11.8, "298 K": 17.5, "600 K": 30.0, "1000 K": 40.9}, "isochoric_heat_capacity_J_per_K_mol_atoms": {"50 K": 2.7, "100 K": 7.8, "200 K": 12.9, "298 K": 15.5, "600 K": 20.0, "1000 K": 22.5}, "isochoric_specific_heat_at_298_K_J_per_g_K": 1.03, "mean_on_site_force_constant_N_per_m": {"Na": 58, "H": 190, "B": 639, "O": 348}, "rms_displacement_along_one_axis_at_298_K_Å": null, "rms_displacement_along_one_axis_at_0_K_Å": null, "rms_displacement_by_axis_at_298_K_Å": null}, "ground_state": {"method": "r²SCAN", "program": "dft", "energy_above_hull_meV_per_atom": 0, "magnetic_order": "none"}, "notes_on_the_results": {"notes": ["The mode of 11 cm⁻¹ at q = (0, 0, 1/2) is within the calculation's noise of zero, and so might be imaginary.", "The zone's boundary is listed only where a wave doubles the cell. The softest mode there has 53% of its kinetic energy on O and 40% on Na, and moves the atoms mostly along b. O moves furthest.", "A mode at Γ or on the zone's boundary is too soft, beside the calculation's noise, to be sure of its frequency or that it's real, so the displacements are unsettled and may be far off, and the sums at 50 to 200 K are less sure than the rest."]}, "run_times": {"this_property": ["r²SCAN single point, 29 runs (28 atoms, 32 k-points): 14 to 25 s each on 4 vCPUs (AMD EPYC), summing to 10 min.", "r²SCAN single point, 86 runs (56 atoms, 16 k-points): 8 to 15 s each on 16 vCPUs (AMD EPYC), summing to 18 min.", "r²SCAN DFPT permittivity and Born charges with their ground state (28 atoms, 32 k-points, further k-points of its own for the field's response): 15 s on 16 vCPUs (AMD EPYC).", "phonopy, phonon spectrum and thermal properties from given force constants (28 atoms): 7 s on 4 vCPUs (AMD EPYC).", "phonopy, phonon density of states from given force constants (28 atoms): 3 s on 4 vCPUs (AMD EPYC).", "phonopy, phonon dispersion from given force constants (28 atoms): 2 s on 4 vCPUs (AMD EPYC).", "Together these used 5.6 vCPU-hours."]}}